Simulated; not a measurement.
{"fragment": "CH3CHC", "formula": "C3H4", "face": "TiSi(210)", "about": "Part of a network of reactions for the thermal atomic layer deposition of TiSi on itself. The slab was cut from the crystal at rev-vdW-DF2's lattice (a = 6.520, b = 3.632, c = 4.994 Å), and is 8.2 Å thick, with its lowest 56% of atoms held and Si outermost. In rev-vdW-DF2 it had the lowest surface energy of 38 endings of 9 low-index faces that aren't polar, each in its smallest cell, at chemical potentials midway between those of the film's equilibria with its two neighbouring solids. In rev-vdW-DF2's tests of this slab with Cl, CO and an adatom, a finer k-mesh than the energies' moved an energy of adsorption by up to 0.005 eV (0.3%), a wider cell (where the site was the same) by 0.006 eV (0.4%), and more held layers by 0.03 eV (1.6%), where the percentages are of those energies' mean size.", "method": "Plane-wave PAW DFT. rev-vdW-DF2 made the structures and vibrations, from starts that learned potentials proposed, and r²SCAN+rVV10, optB88-vdW and RPBE are single points on those structures. optB88-vdW is close kin to rev-vdW-DF2, so their agreement shows little, and RPBE has no dispersion, so it binds large fragments too weakly. A star marks what is adsorbed. Each fragment is alone in its cell on a clean face, where a film that grows is crowded and rough. Energies are electronic, with no zero-point energy unless they say so. The slab is Ti32Si32, with its lowest 36 atoms held, in a cell of 0.97 nm² by 25 Å, with a dipole correction. Its k-mesh is 2×2 shifted for structures and 3×3 shifted for energies, which are extrapolated from a Gaussian smearing of 0.2 eV. Each energy had a search for lower electronic states. rev-vdW-DF2's also tested for a magnet, and the other methods have spin only where it found one. Free molecules and solids were relaxed in rev-vdW-DF2 too, in cells and meshes of their own, and each method has one cutoff for them and the slab. Atoms count as bonded within 1.22 times the sum of their covalent radii plus 0.1 Å, and hollows of different stacking aren't told apart. Wavenumbers are with the slab held still, so by the reduced mass the stretch of a bond to one of its atoms is too low, by up to about half where that atom is much the lighter.", "search": "The learned potential PET-MAD relaxed 112 starts, which were made by docking it at random sites. It then tried 64 changes to the lowest. Another learned potential relaxed 144 more starts. DFT relaxed 5 of the proposed structures.", "known_errors": ["Against 9 binding energies of H, O and small molecules on Ru, Rh and Ir, derived from measurements, the mean absolute error was 0.33 eV (29% of the mean size) in rev-vdW-DF2, 0.49 (43%) in r²SCAN+rVV10, 0.33 (29%) in optB88-vdW and 0.29 (25%) in RPBE. In rev-vdW-DF2, all of them were too strong. RPBE's error is mostly that of NH₃ and two alkanes, which it binds too weakly or not at all. In rev-vdW-DF2, 7 differences between them of over 0.2 eV (0.61 on average) were 25% off, and 100% had the right sign. So rev-vdW-DF2 missed our pass mark (0.2 eV and 25%, with differences under 50% off and 85% right in sign). Trends between faces are barely tested. No measured case had a halogen, a precursor or a large ligand, or was on Mo or a compound.", "A random 75 early fragments were searched again, about three times as hard and from another seed. In rev-vdW-DF2 that found a state over 0.1 eV lower (3% of a mean formation energy) in 6 of them, by at most 0.8 eV. The larger ones among them had had about 50 to 65 starts on PET-MAD, where later ones have 112."], "formation_energy_eV": {"reaction": "3 CH4(g) → CH3CHC* + 4 H2(g)", "rev-vdW-DF2": 2.68, "r²SCAN+rVV10": 3.06, "optB88-vdW": 2.64, "RPBE": 3.66, "range": "1.02 eV, 34% of their mean size (0.42 eV without RPBE)", "signs": "agree"}, "in_rev-vdW-DF2": {"bonded": "C to 1 Si and 2 Ti; C to 1 Ti", "bonds_to_the_slab_Å": {"C1–Si(s)": [1.9], "C1–Ti(s)": [2.08, 2.23], "C2–Ti(s)": [2.65]}, "own_bonds_Å": {"C1–C2": 1.38, "C2–H3": 1.1, "C2–C4": 1.5, "C4–H5": 1.1, "C4–H6": 1.11, "C4–H7": 1.1}, "bader_charge_e": -1.26, "bader_charges_e": {"C1": -1.26, "C2": -0.08, "H3": 0.02, "C4": 0.03, "H5": 0.01, "H6": 0.02, "H7": 0.01}, "work_function_eV": {"clean": 4.59, "with_it": 4.25}, "d_band_centre_of_the_bonded_atoms_when_clean_eV": 1.05, "largest_move_of_a_slab_atom_Å": 0.18, "wavenumbers_cm-1": "86 96 189 226 262 388 412 546 736 906 993 1057 1248 1342 1405 1419 1461 2910 2959 2972 3013", "poses_and_their_eV_above_it_on_the_structures_mesh": [["C to 1 Si and 2 Ti; C to 1 Ti", 0.0], ["C to 1 Si and 2 Ti; C to 1 Ti", 0.05], ["C to 1 Si and 2 Ti; C to 1 Ti", 0.09], ["C to 1 Si and 2 Ti", 0.21]], "structure_Å": "C1 0.00 0.00 0.85; C2 0.65 -0.75 1.81; H3 0.19 -1.71 2.08; C4 1.74 -0.29 2.73; H5 2.46 -1.09 2.94; H6 1.29 0.02 3.69; H7 2.28 0.58 2.32; Ti(s) 1.13 -1.02 -0.78; Ti(s) -1.69 0.24 -0.35; Si(s) 0.48 1.66 0.07"}, "run_times": ["a search for a fragment's poses with the learned potential PET-MAD (71 atoms): 399 s on 16 vCPUs (Intel Xeon).", "relaxations with a learned potential, and not DFT (71 atoms): 20 s on one shared H100.", "rev-vdW-DF2 relaxation of a slab, 6 runs (64 to 71 atoms): 50 to 220 s each on 16 vCPUs (AMD EPYC, Intel Xeon).", "rev-vdW-DF2 single point on a slab, with a search for lower electronic states, 3 runs (64 to 71 atoms): 60 to 227 s each on 16 vCPUs (AMD EPYC, Intel Xeon).", "r²SCAN+rVV10 single point on a slab, with a search for lower electronic states, 2 runs (64 to 71 atoms): 173 to 346 s each on 16 vCPUs (Intel Xeon).", "optB88-vdW single point on a slab, with a search for lower electronic states, 2 runs (64 to 71 atoms): 72 to 91 s each on 16 vCPUs (Intel Xeon).", "RPBE single point on a slab, with a search for lower electronic states, 2 runs (64 to 71 atoms): 32 to 56 s each on 16 vCPUs (Intel Xeon).", "rev-vdW-DF2 force constants of an adsorbate by finite differences in the DFT code, 2 runs (71 atoms): 241 to 259 s each on 16 vCPUs (AMD EPYC, Intel Xeon)."]}